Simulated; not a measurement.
{"formula": "PuSbI6", "space_group": "C2", "property": "one free layer's structure and bands, and the energy to peel it off the crystal", "method": {"name": "r²SCAN+rVV10, with HSE06 for the gap that is marked so", "program": "dft", "known_error": "Layers with moments or a Hubbard U are all but untested against measurement, and in our tests of r²SCAN+rVV10 on others its exfoliation energies lay within the wide scatter of measurements for three crystals and 35% under the one measurement for a fourth, the gaps of 11 monolayers were on average a fifth narrower than tunnelling spectra give on a substrate (which itself narrows them), and the ionisation energies of three dichalcogenides were within 0.15 eV of the usual values on a substrate, so that with the narrow gaps their affinities came out 0.4 to 0.6 eV too large, while wide-gap BN's ionisation energy was 1.5 eV too small. Those tests were all without HSE06."}, "notes": ["Here k is in the reciprocal vectors of the layer's cell.", "The f electrons may fill other orbitals in each run in HSE06 or with spin–orbit coupling, which isn't checked, so those gaps are less sure.", "The layer's other figures leave out spin–orbit coupling.", "The free layer keeps the order of spins that it has within the crystal, and no other was tried.", "The shortest contact between the crystal's layers is I–I.", "The layer was relaxed with about 14 Å of vacuum between its images, keeping its symmetry, and wasn't tested for distortions or unstable vibrations. Its cell is converged to about 0.3% by its stress, with any steps made between relaxations in fixed cells.", "The space group and the ground state are the bulk crystal's, as are the sizes of the errors in the later notes, though their warnings about the method hold for the layer too.", "The remaining notes are on the crystal's structure and ground state.", "A partly filled 5f shell has several states in r²SCAN, and a calculation can end in one that is up to 0.1 eV per atom above the lowest, with another gap and another ranking of the magnetic orders.", "r²SCAN puts the filled 5f levels of plutonium too high and the empty ones too low, so the real gap may be much wider than r²SCAN's, as it was by 1.5 to 2 eV in our tests of three dioxides.", "With spin–orbit coupling a gap in r²SCAN+rVV10 is usually too narrow, so it needn't be nearer the real one than the gap without.", "r²SCAN+rVV10 can choose the wrong magnetic order, or give one to a crystal that really has none."], "caution": "Some of these results are doubtful; see the notes after them.", "structure": {"free_layer": {"layer_group_in_its_standard_setting": "p1", "cell": {"a": 7.517, "b": 7.617, "gamma": 119.2}, "columns": ["element", "x", "y", "height_Å", "moment_within_its_sphere_μB"], "atoms": [["Pu", 0.0006, 0.0011, -0.001, 4.92], ["Sb", 0.3329, 0.6648, -0.002, 0.01], ["I", 0.3301, 0.3406, -1.769, -0.03], ["I", 0.6564, 0.9863, -1.767, -0.02], ["I", 0.0077, 0.6708, -1.761, -0.03], ["I", 0.0108, 0.3407, 1.749, -0.03], ["I", 0.3299, 0.987, 1.769, -0.02], ["I", 0.6624, 0.6702, 1.769, -0.03]], "relaxed_in": "r²SCAN+rVV10"}, "bulk_crystal": {"cell": {"a": 7.574, "b": 13.124, "c": 7.377, "beta": 109.85}, "sites": [["Pu", "2a", 0, 0, 0], ["Sb", "2a", 0, 0.6666, 0], ["I", "4c", 0.2446, 0.83, 0.257], ["I", "4c", 0.2436, 0.6671, 0.7486], ["I", "4c", 0.2468, 0.5037, 0.2524]], "relaxed_in": "r²SCAN+rVV10", "starting_structure": "a calculated one from the Open Quantum Materials Database"}}, "values": {"exfoliation_energy_meV_per_Å2": 11.3, "exfoliation_energy_meV_per_atom": 70, "exfoliation_energy_from_a_better_stacking_meV_per_Å2": 11.6, "layer_band_gap_eV": 1.05, "layer_gap_is_direct": null, "layer_least_direct_gap_within_one_spin_eV": 1.05, "layer_least_direct_gap_at": "k = (0.5, 0)", "layer_band_gap_hse06_eV": 2.72, "layer_band_gap_with_spin_orbit_eV": 0.91, "layer_ionisation_energy_eV": 5.93, "layer_electron_affinity_eV": 4.88, "layer_magnetic_order": "ferromagnetic", "layer_net_moment_μB_per_formula_unit": 5.0, "layer_thickness_between_outermost_nuclei_Å": 3.54, "layer_strain_when_freed_percent": {"least": -0.8, "greatest": 1.4}, "layer_spacing_in_the_crystal_Å": 6.94, "shortest_contact_between_layers_Å": 4.2}, "ground_state": {"method": "r²SCAN+rVV10", "program": "dft", "energy_above_hull_meV_per_atom": 8, "magnetic_order": "ferromagnetic", "kind_of_order_is_decided_in_this_method": false}, "notes_on_the_results": {"notes": ["By an estimate from runs of rigid layers, the crystal would gain 0.3 meV/Å² by sliding its layers to another stacking.", "The layer's gap comes out indirect, with its valence top at k = (0.5, −0.5) and its conduction bottom at k = (0.5, 0), but by under 0.1 eV, too little for the method to settle.", "In HSE06, by the DFT code, at the same positions and without spin–orbit coupling, the layer's gap is 2.72 eV. The crystal's gap in HSE06 is 2.62 eV.", "In the DFT code's r²SCAN+rVV10, the layer's gap is 0.91 eV with spin–orbit coupling and 1.05 eV without. The run with the coupling was started with the spins along the layer's normal.", "The layer keeps about the crystal's gap, which suggests that its f electrons fill the same orbitals. If they don't, the exfoliation energy may be far off.", "The remaining notes are on the crystal's structure and ground state.", "The ground state's moments on plutonium are the spins alone, without the orbital moments that spin–orbit coupling brings. The real moments on plutonium, and their order, may be quite different, or they may vanish.", "The magnetic order is undecided, since the lowest states are too close to rank with confidence. The spins lie 7.4 Å or more apart and hardly couple, so they would be paramagnetic at all but the lowest temperatures."]}, "run_times": {"this_property": ["r²SCAN+rVV10 single point, 8 runs (16 atoms, spin-polarised): from 8.0 min to 15 min (both of those: 24 k-points) on 16 vCPUs (Intel Xeon), summing to 90 min.", "r²SCAN+rVV10 single point (8 atoms, 9 k-points, spin-polarised, cell with vacuum): 14 min on 4 vCPUs (Intel Xeon).", "r²SCAN+rVV10 relaxation in a fixed cell, with its SCF unconverged (16 atoms, 6 k-points, spin-polarised, cell with vacuum): 14 min on 16 vCPUs (Intel Xeon).", "r²SCAN+rVV10 relaxation in a fixed cell, 5 runs (16 atoms, 6 k-points, spin-polarised, cell with vacuum): from 8.8 min (3 steps) to 25 min (4 steps) on 16 vCPUs (Intel Xeon), summing to 68 min.", "r²SCAN+rVV10 single point with band energies, 5 runs (8 atoms, 9 k-points, spin-polarised, cell with vacuum): from 2.9 min (bands at 42 k-points) to 6.1 min (bands at 14 k-points) on 16 vCPUs (Intel Xeon), summing to 20 min.", "HSE06 single point with band energies, 2 runs (8 atoms, 9 k-points, bands at 6 k-points, spin-polarised, cell with vacuum): 22 to 24 min each on 32 vCPUs (Intel Xeon).", "HSE06 single point with band energies, 2 runs (8 atoms, 3×3×3 k-mesh, bands at 5 k-points, spin-polarised): 14 to 19 min each on 16 vCPUs (Intel Xeon).", "PBEsol+U single point, 5 runs (8 atoms, spin-polarised): from 19 s (8 k-points) to 3.7 min (4 k-points, cell with vacuum) on 4 vCPUs (Intel Xeon), summing to 6.4 min.", "PBEsol+U search for the lowest filling of the orbitals, 2 runs (8 atoms, spin-polarised, light settings): 3.3 min (8 k-points) and 4.8 min (4 k-points, cell with vacuum) on 4 vCPUs (Intel Xeon).", "r²SCAN+rVV10+SOC single point with band energies, 2 runs (8 atoms, 9 k-points, cell with vacuum): 16 min (bands at 14 k-points) and 18 min (with a search for the band edges over many further k-points) on 16 vCPUs (Intel Xeon).", "Together these used 96 vCPU-hours."]}}